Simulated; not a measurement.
{"formula": "KFeVS3", "space_group": "P2_1/m", "property": "electric field gradients and quadrupole couplings", "method": {"name": "r²SCAN", "program": "dft", "known_error": "In our tests on 74 crystals, none a known magnet or with a U, 83 quadrupole couplings lay typically 10% from the measured ones, but small ones can be far off, and in four salts with nearly degenerate d orbitals Fe's Mössbauer splittings were mostly 1.6 to 3 times too large."}, "notes": ["The gradients are for atoms at rest. Vzz is the tensor's principal value of largest size. A coupling is the size of eQVzz/h, for the isotope's tabulated quadrupole moment Q (Stone, IAEA, INDC(NDS)-0833, 2021). A site's number counts its element's sites in the structure's order.", "The gradients are those of the magnetic state, whose order, uneven filling of the orbitals or slight distortion can give a site a gradient or an asymmetry that the structure's symmetry forbids. Where it makes a site's atoms differ, the largest is given. An NQR line leaves out the hyperfine field of that order, which would split it.", "The remaining notes are on the crystal's structure and ground state.", "r²SCAN's large moments can open a gap in a chalcogenide or pnictide of Fe, Co or Ni that is really a metal, as FeSe is, though a real gap may also be over twice as wide.", "r²SCAN can choose the wrong magnetic order, or give one to a crystal that really has none."], "caution": "Some of these results are doubtful; see the notes after them.", "values": {"sites": {"K": {"Vzz_1e21_V_per_m2": -1.69, "asymmetry": 0.03, "isotope": "39K", "quadrupole_coupling_size_MHz": 2.46, "highest_NQR_line_MHz": 1.23}, "Fe": {"Vzz_1e21_V_per_m2": -8.83, "asymmetry": 0.48}, "V": {"Vzz_1e21_V_per_m2": 4.57, "asymmetry": 0.37, "Vzz_axis": "towards a neighbouring S", "isotope": "51V", "quadrupole_coupling_size_MHz": 5.74, "highest_NQR_line_MHz": 1.21}, "S1": {"Vzz_1e21_V_per_m2": -2.57, "asymmetry": 0.87, "isotope": "33S", "quadrupole_coupling_size_MHz": 4.31, "highest_NQR_line_MHz": 2.41}, "S2": {"Vzz_1e21_V_per_m2": 1.86, "asymmetry": 0.97, "isotope": "33S", "quadrupole_coupling_size_MHz": 3.12, "highest_NQR_line_MHz": 1.79}, "S3": {"Vzz_1e21_V_per_m2": -2.86, "asymmetry": 0.96, "isotope": "33S", "quadrupole_coupling_size_MHz": 4.8, "highest_NQR_line_MHz": 2.75}}}, "structure": {"cell": {"a": 8.118, "b": 3.656, "c": 9.425, "beta": 116.68}, "sites": [["K", "2e", 0.0034, 0.25, 0.2437], ["Fe", "2e", 0.531, 0.25, 0.6247], ["V", "2e", 0.4656, 0.25, 0.1547], ["S", "2e", 0.3414, 0.25, 0.864], ["S", "2e", 0.6678, 0.25, 0.453], ["S", "2e", 0.7499, 0.25, 0.8694]], "relaxed_in": "r²SCAN", "starting_structure": "a calculated one from the Open Quantum Materials Database"}, "ground_state": {"method": "r²SCAN", "program": "dft", "energy_above_hull_meV_per_atom": 18, "magnetic_order": "antiferromagnetic"}, "notes_on_the_results": {"notes": ["By Löwdin's projections, V's d orbitals hold 3.71 electrons, and dxy + dx²−y² − (dxz + dyz)/2 − dz² is +0.21, with z along the axis of Vzz. These counts move charge from anions to cations, so they compare only between sites with like neighbours, and to about 0.03 electron. A positive imbalance makes Vzz more positive, but uneven p orbitals, which aren't counted, often outweigh it.", "Where the asymmetry is near 1, Vzz's sign and axis say little."]}, "run_times": {"this_property": ["r²SCAN single point with electric field gradients (24 atoms, 80 k-points, spin-polarised): 2.1 min on 16 vCPUs (Intel Xeon).", "r²SCAN single point (24 atoms, 80 k-points, spin-polarised): 85 s on 16 vCPUs (Intel Xeon).", "Together these used 57 vCPU-minutes."]}}